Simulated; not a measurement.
{"formula": "CsPO3", "space_group": "Pnma", "property": "Seebeck coefficient against doping and temperature", "of": {"carriers": "electrons"}, "method": {"name": "Boltzmann equation at a constant relaxation time, on HSE06's bands with spin–orbit coupling, as our own script fitted them to its levels and r²SCAN's", "program": "The DFT code and BoltzTraP2 26.3.1", "known_error": "In our only tests with gaps over 1 eV in r²SCAN, on three oxides and TiCoSb, whose gaps reach 2.2 eV, it fell short of all 14 measured coefficients, typically by a third. Our checks add no k-points between the lines that a note describes, so a value can occasionally be off by several times what they show, above all where many bands cross near an edge, as in a supercell."}, "notes": ["Each mass is that of one parabolic band with as many electrons and the same conductivity or Seebeck coefficient.", "The values without an axis are for grains of all orientations side by side.", "While one sign of carrier conducts, the coefficient depends on how the relaxation time changes with energy, and not on its length. The second set of values has scattering in proportion to the density of states, which in doped crystals missed measurements by more, nearly always falling short, and sometimes had the wrong sign.", "The highest power factor is sought among the dopings of 10¹⁷ to 10²¹ per cm³ that give the coefficient the carriers' own sign, and leave the Fermi level within 0.5 eV of the gap.", "Doping only moves the Fermi level in the static crystal's bands, which is crude at 10²¹ per cm³. Phonon drag and polarons are left out, and whether the crystal can be so doped or so heated isn't calculated.", "The remaining notes are on the crystal's structure and ground state.", "The gap in r²SCAN is typically 20 to 30% too narrow, by our tests."], "caution": "Some of these results are doubtful; see the notes after them.", "structure": {"cell": {"a": 4.588, "b": 6.522, "c": 13.247}, "sites": [["Cs", "4c", 0.2164, 0.25, 0.0969], ["P", "4c", 0.334, 0.25, 0.8219], ["O", "4c", 0.1724, 0.25, 0.7137], ["O", "8d", 0.2212, 0.5531, 0.3753]], "relaxed_in": "r²SCAN", "starting_structure": "a calculated one from the Materials Cloud three-dimensional crystals database, as copied in the data set Massive Atomic Diversity"}, "values": {"net_doping_per_cm3": [1e+18, 1e+19, 1e+20, 1e+21], "seebeck_coefficient_microvolt_per_K": {"300 K": [-398, -208, -66, null], "600 K": [-488, -293, -120, null], "900 K": [-542, -345, -162, null]}, "seebeck_coefficient_with_scattering_by_density_of_states_microvolt_per_K": {"300 K": [-354, -168, -43, null], "600 K": [-441, -248, -85, null], "900 K": [-493, -297, -120, null]}, "seebeck_coefficient_by_axis_microvolt_per_K": {"a": {"300 K": [-398, -207, -65, null], "600 K": [-487, -292, -119, null], "900 K": [-540, -344, -161, null]}, "b": {"300 K": [-398, -208, -66, null], "600 K": [-488, -292, -120, null], "900 K": [-540, -344, -160, null]}, "c": {"300 K": [-398, -208, -67, null], "600 K": [-489, -294, -122, null], "900 K": [-544, -347, -164, null]}}, "conductivity_over_relaxation_time_1e18_per_ohm_m_s": {"300 K": [0.059, 0.58, 5.6, null], "600 K": [0.057, 0.57, 5.6, null], "900 K": [0.056, 0.56, 5.5, null]}, "conductivity_over_relaxation_time_by_axis_1e18_per_ohm_m_s": {"a": {"300 K": [0.057, 0.56, 5.4, null], "600 K": [0.055, 0.55, 5.3, null], "900 K": [0.054, 0.53, 5.2, null]}, "b": {"300 K": [0.053, 0.53, 5.1, null], "600 K": [0.052, 0.52, 5.0, null], "900 K": [0.051, 0.51, 4.9, null]}, "c": {"300 K": [0.066, 0.66, 6.4, null], "600 K": [0.065, 0.65, 6.4, null], "900 K": [0.064, 0.64, 6.3, null]}}, "fermi_level_above_the_conduction_band_bottom_eV": {"300 K": [-0.05, 0.02, 0.16, null], "600 K": [-0.16, -0.04, 0.14, null], "900 K": [-0.29, -0.11, 0.12, null]}, "conductivity_mass_in_electron_masses": {"300 K": [0.48, 0.48, 0.5, null], "600 K": [0.49, 0.49, 0.51, null], "900 K": [0.5, 0.5, 0.51, null]}, "seebeck_mass_in_electron_masses": {"300 K": [0.48, 0.48, 0.48, null], "600 K": [0.48, 0.48, 0.49, null], "900 K": [0.48, 0.48, 0.49, null]}, "highest_power_factor_over_relaxation_time_1e10_W_per_m_K2_s": {"300 K": 2.9, "600 K": 8.1, "900 K": 15}, "doping_at_that_power_factor_per_cm3": {"300 K": 3e+19, "600 K": 8e+19, "900 K": 2e+20}, "seebeck_coefficient_at_that_power_factor_microvolt_per_K": {"300 K": -130, "600 K": -132, "900 K": -133}, "gap_of_these_bands_eV": 6.64}, "ground_state": {"method": "r²SCAN", "program": "dft", "energy_above_hull_meV_per_atom": 13, "magnetic_order": "none"}, "notes_on_the_results": {"notes": ["The bands are r²SCAN's, corrected by a fit to HSE06's own levels at 36 k-points. Near the edges the fit misses a point that is left out of it by about 1 meV, on average.", "The bands have a gap of 6.64 eV, against a gap of 5.61 eV in r²SCAN with spin–orbit coupling.", "The sums count the calculated bands' states within 1.2 eV of the band edges, with BoltzTraP2's limit on the Fermi function's argument (fd._FD_XMAX) set to 60. For the second set, our script finds the mean squared velocity at each energy in bins of 0.005 meV, on up to eight randomly shifted k-meshes.", "BoltzTraP2 interpolated the bands from 423 k-points that symmetry leaves distinct, and misses further points near the edges by about 1 meV. The crystal's lattice planes lie up to 13.2 Å apart, so each k-point near a band edge was put on a line of 16 across the zone, at right angles to those planes. As a check, the sums were repeated with lines of half as many, and with a Fourier series that is smoother from one line to the next, each time with other random shifts. That changes the given tables of Seebeck coefficients and conductivities by 2% or less, with a coefficient's size taken as at least 86 μV/K and at most 500.", "A null Seebeck coefficient at one doping is where the Fermi level would lie over 0.5 eV beyond the gap, which wasn't calculated.", "The remaining notes are on the crystal's structure and ground state.", "The crystal lies 13 meV per atom above another structure of this formula, one from the Materials Project in space group P2_1/c."]}, "run_times": {"this_property": ["r²SCAN+SOC single point with band energies, 4 runs (20 atoms, 24 k-points): from 11 s (bands at 6 k-points) to 44 s (bands at 75 k-points) on 16 vCPUs (AMD EPYC), summing to 92 s.", "Gaussian-process model of a hybrid's correction to the bands, 3 runs: 1 to 2 s each on 4 vCPUs (AMD EPYC), summing to 4 s.", "HSE06+SOC single point with band energies, 2 runs (20 atoms, 12 k-points, light settings): 5.3 min (bands at 18 k-points) and 5.3 min (bands at 12 k-points) on 16 vCPUs (Intel Xeon).", "r²SCAN+SOC single point with band energies, 3 runs (20 atoms, 24 k-points, bands at 110 k-points): 54 s to 2.7 min each on 16 vCPUs (Intel Xeon), summing to 5.5 min.", "BoltzTraP2, band interpolation and Boltzmann transport, 3 runs (20 atoms, 14 bands): from 14 s (227 irreducible k-points) to 24 s (423 irreducible k-points) on 4 vCPUs (AMD EPYC), summing to 60 s.", "Together these used 4.8 vCPU-hours."]}}